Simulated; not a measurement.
{"fragment": "CH2N", "formula": "CH2N", "covered_by": "N*, 16 in the cell, or 11.8 a nm²", "face": "Mo₃Si(110)", "about": "Part of a network of reactions for the thermal atomic layer deposition of Mo3Si on itself. The slab was cut from the crystal at rev-vdW-DF2's lattice (a = 4.891 Å), and is 6.7 Å thick, with its lowest 44% of atoms held and Si outermost. In rev-vdW-DF2 it had the lowest surface energy of 15 endings of 5 low-index faces that aren't polar, each in its smallest cell, at chemical potentials midway between those of the film's equilibria with its two neighbouring solids. In rev-vdW-DF2's tests of this slab with Cl, CO and an adatom, a finer k-mesh than the energies' moved an energy of adsorption by up to 0.008 eV (0.5%), a wider cell (where the site was the same) by 0.005 eV (0.3%), and more held layers by 0.05 eV (3.1%), where the percentages are of those energies' mean size.", "method": "Plane-wave PAW DFT in our DFT code. rev-vdW-DF2 made the structures and vibrations, from starts that learned potentials proposed, and r²SCAN+rVV10, optB88-vdW and RPBE are single points on those structures. optB88-vdW is close kin to rev-vdW-DF2, so their agreement shows little. RPBE has no dispersion, so it binds large fragments too weakly, to the slab and to each other. A star marks what is adsorbed. Energies are electronic, with no zero-point energy unless they say so. PET-MAD ran with D3 dispersion. The slab is Mo48Si24, with its lowest 32 atoms held, in a cell of 1.35 nm² by 25 Å, with a dipole correction. Its k-mesh is 2×2 shifted for structures and 3×3 shifted for energies, which are extrapolated from a Gaussian smearing of 0.2 eV. Each energy had a search for lower electronic states. rev-vdW-DF2's also tested for a magnet, and the other methods have spin only where it found one. In a bond or a structure the slab's atoms are marked (s) and the layer's (l), and z is from the slab's highest atom under the layer alone. Atoms count as bonded within 1.22 times the sum of their covalent radii plus 0.1 Å, and hollows of different stacking aren't told apart. Wavenumbers are with the slab held still, so by the reduced mass the stretch of a bond to one of its atoms is too low, by up to about half where that atom is much the lighter. The layer is held still too, so the stretch of a heavy atom's bond to one of its light atoms can be several times too low. The layer's copies are spectators, and whatever the equation names is added to them. Every structure has that same count, which stay whole on the slab but are arranged anew, and its energy is taken against the layer alone, as its own search arranged it, which needn't be the lowest way. What is added can squeeze the spectators into the rest of a small cell, which can cost more than on a wide face at this coverage. Only a metal atom that is added, bare or in a complex, may bond to spectators, and not if one of its ligands is their like. Any other bond to one counts as another species, and so as another step. Whether such a layer would form, or last at a process's temperature, isn't tested here.", "the_layer_alone_in_rev-vdW-DF2": {"copies_by_their_bonds": {"N to 2 Mo and 2 Si": 7, "N to 2 Mo and 1 Si": 3, "N to 4 Mo": 2, "N to 1 Mo and 1 Si": 2, "N to 3 Mo and 1 Si": 2}, "copies_under_a_slab_atom": 1, "it_rebuilds_the_face": "It moves atoms of the slab by up to about 1.5 Å."}, "known_errors": ["Against 9 binding energies of H, O and small molecules on Ru, Rh and Ir, derived from measurements, the mean absolute error was 0.33 eV (29% of the mean size) in rev-vdW-DF2, 0.49 (43%) in r²SCAN+rVV10, 0.33 (29%) in optB88-vdW and 0.29 (25%) in RPBE. In rev-vdW-DF2, all of them were too strong. RPBE's error is mostly that of NH₃ and two alkanes, which it binds too weakly or not at all. In rev-vdW-DF2, 7 differences between them of over 0.2 eV (0.61 on average) were 25% off, and 100% had the right sign. So rev-vdW-DF2 missed our pass mark (0.2 eV and 25%, with differences under 50% off and 85% right in sign). Trends between faces are barely tested. No measured case had a halogen, a precursor or a large ligand, or was on Mo or a compound.", "That check is of clean faces. Among spectators only two values were checked, water's binding among O on Ru and CO's barrier to burning among O on Rh (with 0.44 of a layer, against the measured 0.5), and the mean absolute error was 0.18 eV (20% of the mean size) in rev-vdW-DF2, 0.33 (37%) in r²SCAN+rVV10, 0.18 (21%) in optB88-vdW and 0.27 (30%) in RPBE. These are too few for a pass.", "A lower arrangement may exist. A fragment that is no step's reactant has seldom had such a start.", "Of 161 random states and tops on covered faces, a search twice as long from another seed found one lower by over 0.1 eV for 29 (18%), by 1.12 eV at most, and only a higher one for 25. It found one for 1 of the 2 that had none.", "In 14 random cases with no spin in the narrower cells, VASP's r²SCAN+rVV10 gave the saddles' heights over their two ends within 0.008 eV of this program's on average (1.0% of their mean size), and 0.04 eV at worst."], "search": "The learned potential PET-MAD relaxed 120 starts, and then 64 changes to the lowest. Some were set aside, as two spectators came within bonding distance (32 starts); it bonded to a spectator (15 starts); it broke up (1 start). Another learned potential relaxed the lowest again. DFT relaxed 4 of the proposed structures.", "reaction": "CH4(g) + NH3(g) → CH2N* + 2.5 H2(g)", "its_energy_eV": {"covered": {"rev-vdW-DF2": 0.88, "r²SCAN+rVV10": 1.03, "optB88-vdW": 0.66, "RPBE": 1.46, "range": "0.80 eV, 79% of their mean size (0.37 eV without RPBE)", "signs": "agree"}, "clean": {"rev-vdW-DF2": 0.97, "r²SCAN+rVV10": 1.26, "optB88-vdW": 0.92, "RPBE": 1.77}}, "rise_from_the_clean_face_eV": {"rev-vdW-DF2": -0.09, "r²SCAN+rVV10": -0.23, "optB88-vdW": -0.26, "RPBE": -0.32, "range": "0.23 eV, 102% of their mean size (0.17 eV without RPBE)", "signs": "agree"}, "in_rev-vdW-DF2": {"bonded": "N to 1 Si", "bonded_on_the_clean_face": "C to 1 Mo; N to 2 Mo and 1 Si", "bonds_to_the_slab_Å": {"N4–Si(s)": [1.72]}, "own_bonds_Å": {"C1–H2": 1.1, "C1–H3": 1.11, "C1–N4": 1.27}, "bader_charge_e": -0.75, "bader_charges_e": {"C1": 0.74, "H2": 0.04, "H3": 0.05, "N4": -1.58}, "work_function_eV": {"the_layer_alone": 5.0, "with_it": 4.7}, "to_the_nearest_spectators_Å": ["N4–N(l) 2.86", "N4–N(l) 2.88", "H3–N(l) 2.90"], "structure_Å": "C1 0.00 0.00 2.50; H2 0.57 0.04 3.44; H3 -0.74 0.81 2.35; N4 0.22 -0.93 1.67; Si(s) -0.52 -1.12 0.12; N(l) -0.67 -2.85 -0.26; N(l) 0.51 -0.67 -1.19; N(l) -0.19 2.29 -0.07"}, "doubts": ["Some of these results are doubtful; see the notes after them."], "notes_on_the_results": {"doubts": ["CH2N*, with the layer, moves an atom of the slab by about 1.49 Å, so it doesn't simply lie on the face as that was cut."]}, "run_times": ["a search for a fragment's layers with the learned potential PET-MAD (100 atoms): 3,204 s on 16 vCPUs (AMD EPYC).", "anneals by molecular dynamics, and relaxations with a learned potential, and not DFT (88 atoms): 120 s on one shared H100.", "relaxations with a learned potential, and not DFT, 2 runs (88 to 92 atoms): 1 to 2 s each on one shared H100.", "rev-vdW-DF2 relaxation of a slab in our DFT code, 9 runs (88 to 92 atoms): 71 to 531 s each on 16 vCPUs (AMD EPYC, Intel Xeon).", "rev-vdW-DF2 single point on a slab in our DFT code, with a search for lower electronic states, 5 runs (88 to 92 atoms): 56 to 707 s each on 16 vCPUs (AMD EPYC, Intel Xeon).", "a search for a fragment's poses with the learned potential PET-MAD (76 atoms): 127 s on 16 vCPUs (Intel Xeon).", "a search for a fragment's poses among spectators with the learned potential PET-MAD (92 atoms): 891 s on 16 vCPUs (AMD EPYC).", "r²SCAN+rVV10 single point on a slab in our DFT code, with a search for lower electronic states, 2 runs (88 to 92 atoms): 254 to 415 s each on 16 vCPUs (AMD EPYC, Intel Xeon).", "optB88-vdW single point on a slab in our DFT code, with a search for lower electronic states, 2 runs (88 to 92 atoms): 61 to 202 s each on 16 vCPUs (AMD EPYC, Intel Xeon).", "RPBE single point on a slab in our DFT code, with a search for lower electronic states, 2 runs (88 to 92 atoms): 64 to 90 s each on 16 vCPUs (AMD EPYC, Intel Xeon).", "rev-vdW-DF2 force constants of an adsorbate by finite differences in our DFT code (92 atoms): 394 s on 16 vCPUs (AMD EPYC)."]}